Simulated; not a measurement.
{"formula": "Sr2TiO(PO4)2", "space_group": "Cc", "property": "point defect", "of": {"defect": "interstitial O"}, "method": {"name": "r²SCAN supercell at one k-point, searched from several starting structures in PBEsol, corrected for its size, and set against HSE06's band edges", "program": "VASP 6.6.1, with our DFT code for the band edges and the permittivity, and pydefect 0.10.1 for the correction"}, "notes": ["Charges from +2 to −2 were calculated, in a supercell of 84 atoms whose images lie 9.8 Å apart. There, at one mean-value k-point, away from Γ, VASP relaxed 16 defect structures with PBEsol, and then, with r²SCAN, the best at each charge that the defect held. A relaxation stops, often at its first step in the second functional, once it is predicted to gain under 4 meV more in the first or 8 meV in the second, and that gain is counted. One that runs out of steps may have up to 50 meV left. The size correction (after Kumagai and Oba) uses a static permittivity of 12 to 22 by axis.", "The remaining notes are on the crystal's structure and ground state.", "In a wide-gap oxide of Ti, V, Nb, Ta, Mo or W, the gap in r²SCAN is typically 0 to 15% below the measured edge of absorption, by our tests."], "caution": "Some of these results are doubtful; see the notes after them.", "structure": {"cell": {"a": 7.376, "b": 15.866, "c": 6.767, "beta": 120.54}, "sites": [["Sr", "4a", -0.0018, 0.0444, -0.0021], ["Sr", "4a", 0, 0.3758, 0.5], ["Ti", "4a", 0.2342, 0.2474, 0.2357], ["P", "4a", -0.0007, 0.1626, 0.5003], ["P", "4a", -0.0006, 0.4236, 0.0001], ["O", "4a", 0.0017, 0.2075, 0.0037], ["O", "4a", 0.11, 0.1068, 0.7135], ["O", "4a", 0.1219, 0.3643, 0.214], ["O", "4a", 0.1563, 0.2224, 0.4769], ["O", "4a", 0.1628, 0.4769, 0.9858], ["O", "4a", 0.3371, 0.0233, 0.5168], ["O", "4a", 0.3433, 0.2771, 0.0221], ["O", "4a", 0.3774, 0.1349, 0.2853], ["O", "4a", 0.3889, 0.3935, 0.7876]], "relaxed_in": "r²SCAN", "starting_structure": "a calculated one from the Materials Project"}, "values": {"host_band_gap_eV": 4.54, "stable_charges": [2, 1, 0, -2], "transition_levels": [{"charges": "+2/+1", "above_valence_band_eV": 0.9, "below_conduction_band_eV": 3.64}, {"charges": "+1/0", "above_valence_band_eV": 1.61, "below_conduction_band_eV": 2.92}, {"charges": "0/-2", "above_valence_band_eV": 2.9, "below_conduction_band_eV": 1.64}], "formation_energy_with_fermi_level_at_valence_band_top_eV": {"+2": 0.35, "+1": 1.25, "0": 2.86, "-1": 6.31, "-2": 8.66}, "formation_energy_with_fermi_level_in_mid_gap_eV": 2.86, "growth_for_these_energies": {"favours_the_defect": "most", "chemical_potentials_from_elements_at_0_K_eV": {"O": -1.1}, "in_equilibrium_with": ["O₂ gas at 1000 K and 1 bar"]}, "opposite_growth": {"chemical_potentials_from_elements_at_0_K_eV": {"O": -3.62}, "in_equilibrium_with": ["elemental P", "solid TiO₂ from the Materials Project", "solid Sr₃(PO₄)₂ from the Materials Project"], "adds_to_formation_energy_eV": 2.52}, "unpaired_electrons": {"+2": 0, "+1": 1, "0": 0, "-2": 0}, "capture_of_a_carrier": {"charge_before": 1, "captures": "electron", "zero_phonon_line_eV": 2.92, "relaxation_energy_eV": 1.38, "mean_phonon_energy_meV": 74, "huang_rhys_factor": 18.5, "classical_barrier_to_nonradiative_capture_eV": 0.43, "emission_peak_if_radiative_eV": 1.55, "emission_width_at_300_K_eV": 0.8}}, "ground_state": {"method": "r²SCAN", "program": "our DFT code", "energy_above_hull_meV_per_atom": 0, "magnetic_order": "none"}, "notes_on_the_results": {"notes": ["Aligned by the mean electrostatic potential, HSE06's valence-band top lies 0.79 eV below r²SCAN's, and its conduction-band bottom 0.48 eV above r²SCAN's, whose gap is 3.26 eV with the supercell's settings. Unless it is said below, a deep level stays put while those edges move, so its depth changes by that edge's shift.", "The level (0/−2) takes more than one electron at once (negative U), and there the charge −1 lies 0.55 eV higher.", "At a charge of −2, it has 2 Ti at 1.90 to 1.92 Å, 1 O at 2.28 Å and 1 Sr at 2.47 Å. At a charge of 0, it has 1 O at 1.46 Å. At a charge of +1, with one unpaired electron and 76% of the atoms' spin on two O, it has 1 O at 1.34 Å. At a charge of +2, it has 2 O at 1.43 to 1.54 Å.", "From its element at 0 K, whatever else that would form, it costs 1.10 eV less.", "At a charge of +1 the defect can capture an electron from the conduction-band bottom, which frees 2.92 eV. The atoms then move, by 3.2 amu^½ Å in mass-weighted distance, and give 1.38 eV to phonons, so the emission peaks at 1.55 eV. Of that relaxation, 0.40 eV is the correction for the cell's size, mostly for the ions' polarisation beyond it. The motion and its forces are only those within the cell. By the forces that set off that motion, the phonons' mean energy is 74 meV, and so the Huang–Rhys factor is 19. That makes the band 0.75 eV wide at half its height in the cold, and 0.80 eV at 300 K. The two states' parabolas cross 0.43 eV up, which is the classical barrier to capture without light. Any error in HSE06's gap passes into these energies. Stiff modes rule the phonons' mean energy, so the Huang–Rhys factor is a lower bound. The electron is taken from its band's edge, though by this method it first traps itself in this crystal, by 0.80 eV, which would lower the zero-phonon line by as much. In our tests in GaN, this method's emission peaks were 0.15 to 0.9 eV too low.", "O₂ is taken as no richer than at 1000 K and 1 bar, and all else is at 0 K. With the Fermi level less than 0.21 eV below the conduction-band bottom its energy is below zero, so it would form until it had pushed the Fermi level back.", "By this method, the last hole at a charge of +2 is bound hardly more deeply, if at all, than one that traps itself in the perfect crystal, which gains 0.93 eV with its self-interaction avoided. So it may belong or pass to the host, and that charge may not be stable. Each charge's spin was chosen at a k-point that splits degenerate levels, and in PBEsol unless another came close there, so a higher one may be the true one. Only its likeliest places were calculated, so a lower one may have been missed. Only the nearest neighbours are listed, so longer bonds may be left out. In such a compound of Ti, HSE06's gap may be too wide as well as too narrow, and the levels' depths err with it. The edges' error also passes into the formation energies of charged states, and of those with a shallow or localised carrier."], "on_the_method": {"known_error": "This sort of defect wasn't checked systematically, but donors' levels deeper than 0.1 eV were 0.4 eV from measured ones on average, and anion vacancies' 0.6 eV; formation energies were 0.5 eV off for Schottky and Frenkel pairs, nearly all in halides, and a like calculation of neutral oxygen vacancies was 0.8 eV off."}}, "run_times": {"this_property": ["Our DFT code, r²SCAN single point (28 atoms, 36 k-points): 34 s on 4 vCPUs (Intel Xeon).", "Our DFT code, r²SCAN single point (28 atoms, 120 k-points): 10 s on 16 vCPUs (AMD EPYC).", "Our DFT code, HSE06 single point with band energies (28 atoms, 20 k-points, bands at 1 k-point): 56 s on 16 vCPUs (AMD EPYC).", "Our DFT code, r²SCAN single point with band energies (28 atoms, 60 k-points, bands at 4 k-points): 17 s on 16 vCPUs (Intel Xeon).", "Our DFT code, r²SCAN DFPT Γ-point phonons, permittivity and Born charges with their ground state (28 atoms, 36 k-points, further k-points of its own for the field's response): 4.5 min on 16 vCPUs (Intel Xeon).", "pydefect, finite-size charge corrections, 16 runs: 2 to 4 s each on 4 vCPUs (AMD EPYC), summing to 41 s.", "Its runs, timed or not, include those on the perfect crystal, and any on an element, but not those behind its hull of competing phases."]}}